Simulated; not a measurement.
{"formula": "KZnSb", "space_group": "P-6m2", "property": "effective masses", "method": {"name": "r²SCAN+rVV10 without spin–orbit coupling or phonons, as the bare bands' conductivity masses, averaged over each edge's carriers at 300 K", "program": "The DFT code and BoltzTraP2 26.3.1", "known_error": "In our tests against HSE06 with spin–orbit coupling, r²SCAN's mean masses were 8% off for the electrons of 12 semiconductors and 13% off for the holes of nine, which were mostly too light."}, "notes": ["A carrier's mass is the harmonic mean over directions.", "The distance to the next band is the least at one k-point, among the states within 0.1 eV of the edge.", "Spin–orbit coupling on its heavy atoms can change the masses markedly.", "Spin–orbit coupling splits a degenerate valence top, and can make the holes' density-of-states mass lighter.", "The remaining notes are on the crystal's structure and ground state.", "A real form can lie above another if it is made at high pressure or temperature. DFT can also misrank two forms, as r²SCAN puts rutile above anatase, and hcp Co above bcc.", "Without spin–orbit coupling, a narrow gap in r²SCAN+rVV10 of a compound of Sb, Te, Hg or Tl can be too wide as well as too narrow.", "With spin–orbit coupling a gap in r²SCAN+rVV10 is usually too narrow, so it needn't be nearer the real one than the gap without."], "structure": {"cell": {"a": 4.493, "c": 5.282}, "sites": [["K", "1a", 0, 0, 0], ["Zn", "1d", "1/3", "2/3", 0.5], ["Sb", "1f", "2/3", "1/3", 0.5]], "relaxed_in": "r²SCAN+rVV10", "starting_structure": "a calculated one from the Materials Project"}, "values": {"electron_mass_mₑ": 0.47, "electron_masses_by_direction_mₑ": {"in the ab plane": 0.45, "along c": 0.53}, "electron_density_of_states_mass_mₑ": 1.4, "effective_density_of_conduction_states_at_300_K_per_cm3": 4.2e+19, "conduction_bottom_at": "L", "distance_to_the_next_conduction_band_eV": 1.07, "hole_mass_mₑ": 0.35, "hole_masses_by_direction_mₑ": {"in the ab plane": 0.24, "along c": 5.1}, "hole_density_of_states_mass_mₑ": 0.98, "effective_density_of_valence_states_at_300_K_per_cm3": 2.4e+19, "valence_top_at": "A", "distance_to_the_next_valence_band_eV": 0.0}, "ground_state": {"method": "r²SCAN+rVV10", "program": "dft", "energy_above_hull_meV_per_atom": 13, "magnetic_order": "none"}, "notes_on_the_results": {"notes": ["Two bands meet at the valence top.", "The remaining notes are on the crystal's structure and ground state.", "The crystal lies 13 meV per atom above another structure of this formula, a measured one (COD 7221375) in space group P6_3/mmc."]}, "run_times": {"this_property": ["r²SCAN+rVV10 single point with band energies, 6 runs (3 atoms, 294 k-points): from 10 s (bands at 60 k-points) to 15 s (bands at 320 k-points) on 4 vCPUs (AMD EPYC), summing to 74 s.", "BoltzTraP2, band interpolation and Boltzmann transport (3 atoms, 3 bands, 666 irreducible k-points): 56 s on 4 vCPUs (Intel Xeon).", "Together these used 8.7 vCPU-minutes."]}}